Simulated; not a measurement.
{"fragment": "CH3CH(CH3)NC(CH3)(O)NCH(CH3)CH3", "formula": "C8H17N2O", "face": "Cu(111)", "about": "Part of a network of reactions for the thermal atomic layer deposition of Cu on itself. The slab was cut from the crystal at rev-vdW-DF2's lattice (a = 3.608 Å), and is 6.2 Å thick, with its lowest 50% of atoms held. In rev-vdW-DF2's tests of this slab with Cl, CO and an adatom, a finer k-mesh than the energies' moved an energy of adsorption by up to 0.02 eV (1.4%), a wider cell (where the site was the same) by 0.03 eV (2.2%), and more held layers by 0.04 eV (3.0%), where the percentages are of those energies' mean size.", "method": "Plane-wave PAW DFT. rev-vdW-DF2 made the structures and vibrations, from starts that learned potentials proposed, and r²SCAN+rVV10, optB88-vdW and RPBE are single points on those structures. optB88-vdW is close kin to rev-vdW-DF2, so their agreement shows little, and RPBE has no dispersion, so it binds large fragments too weakly. A star marks what is adsorbed. Each fragment is alone in its cell on a clean face, where a film that grows is crowded and rough. Energies are electronic, with no zero-point energy unless they say so. The slab is Cu100, with its lowest 50 atoms held, in a cell of 1.41 nm² by 25 Å, with a dipole correction. Its k-mesh is 2×2 shifted for structures and 3×3 shifted for energies, which are extrapolated from a Gaussian smearing of 0.2 eV. Each energy had a search for lower electronic states. rev-vdW-DF2's also tested for a magnet, and the other methods have spin only where it found one. Free molecules and solids were relaxed in rev-vdW-DF2 too, in cells and meshes of their own, and each method has one cutoff for them and the slab. Atoms count as bonded within 1.22 times the sum of their covalent radii plus 0.1 Å, and hollows of different stacking aren't told apart. Wavenumbers are with the slab held still, so by the reduced mass the stretch of a bond to one of its atoms is too low, by up to about half where that atom is much the lighter.", "search": "The learned potential PET-MAD relaxed 112 starts, which were made by docking it at random sites. It then tried 96 changes to the lowest. Another learned potential relaxed 144 more starts. DFT relaxed 4 of the proposed structures.", "known_errors": ["Against 9 binding energies of H, O and small molecules on Ru, Rh and Ir, derived from measurements, the mean absolute error was 0.33 eV (29% of the mean size) in rev-vdW-DF2, 0.49 (43%) in r²SCAN+rVV10, 0.33 (29%) in optB88-vdW and 0.29 (25%) in RPBE. In rev-vdW-DF2, all of them were too strong. RPBE's error is mostly that of NH₃ and two alkanes, which it binds too weakly or not at all. In rev-vdW-DF2, 7 differences between them of over 0.2 eV (0.61 on average) were 25% off, and 100% had the right sign. So rev-vdW-DF2 missed our pass mark (0.2 eV and 25%, with differences under 50% off and 85% right in sign). Trends between faces are barely tested. No measured case had a halogen, a precursor or a large ligand, or was on Mo or a compound.", "A random 75 early fragments were searched again, about three times as hard and from another seed. In rev-vdW-DF2 that found a state over 0.1 eV lower (3% of a mean formation energy) in 6 of them, by at most 0.8 eV. The larger ones among them had had about 50 to 65 starts on PET-MAD, where later ones have 112."], "first_starts_that_became_something_else_on_PET-MAD": {"cyclo[C(CH3)(O)N(CH(CH3)2)N(CH(CH3)2)]*": 22, "CH3CH(CH3)NC(CH3)O* + CH3CH(CH3)N*": 13, "CH3CH(CH3)NN(CH(CH3)2)C(CH3)O*": 9, "cyclo[C(CH3)(NCH(CH3)2)N(CH(CH3)2)O]*": 4, "others": 5}, "formation_energy_eV": {"reaction": "8 CH4(g) + 2 NH3(g) + H2O(g) → CH3CH(CH3)NC(CH3)(O)NCH(CH3)CH3* + 11.5 H2(g)", "rev-vdW-DF2": 8.03, "r²SCAN+rVV10": 8.46, "optB88-vdW": 7.73, "RPBE": 12.08, "range": "4.35 eV, 48% of their mean size (0.73 eV without RPBE)", "signs": "agree"}, "in_rev-vdW-DF2": {"bonded": "N to 1 Cu (×2); O to 2 Cu", "bonds_to_the_slab_Å": {"N11–Cu(s)": [1.99], "O17–Cu(s)": [1.96, 2.01], "N18–Cu(s)": [1.89]}, "own_bonds_Å": {"C1–C5": 1.54, "C5–C7": 1.53, "C5–N11": 1.46, "N11–C12": 1.49, "C12–C13": 1.53, "C12–O17": 1.44, "C12–N18": 1.45, "N18–C19": 1.47, "C19–C21": 1.53, "C19–C25": 1.54}, "bader_charge_e": -1.1, "bader_charges_e": {"C1": 0.01, "C5": 0.36, "C7": 0.01, "N11": -0.91, "C12": 1.03, "C13": 0.03, "O17": -1.02, "N18": -0.94, "C19": 0.36, "C21": 0.02, "C25": 0.02}, "work_function_eV": {"clean": 5.04, "with_it": 4.3}, "d_band_centre_of_the_bonded_atoms_when_clean_eV": -2.45, "moment_of_the_cell_μB": 0.54, "largest_move_of_a_slab_atom_Å": 0.31, "wavenumbers_cm-1": "44 55 72 90 101 113 133 145 178 218 227 236 243 249 259 283 307 337 353 358 388 422 450 460 506 528 583 655 739 767 782 839 848 887 888 910 916 955 982 1041 1065 1071 1080 1087 1113 1141 1144 1165 1248 1253 1304 1326 1331 1336 1343 1347 1358 1400 1411 1415 1418 1426 1428 1430 1440 1446 1455 2679 2841 2849 2911 2923 2936 2962 2970 2973 2991 2999 3010 3015 3016 3029 3050 3051", "poses_and_their_eV_above_it_on_the_structures_mesh": [["N to 1 Cu (×2); O to 2 Cu", 0.0], ["N to 1 Cu; O to 2 Cu; N to 2 Cu", 0.02], ["N to 2 Cu (×2); O to 3 Cu", 0.05]], "structure_Å": "C1 0.00 0.00 3.17; H2 -0.84 -0.71 3.13; H3 0.61 -0.21 4.07; H4 0.64 -0.19 2.28; C5 -0.48 1.46 3.15; H6 -1.00 1.64 4.11; C7 0.71 2.41 3.12; H8 1.35 2.26 4.01; H9 1.34 2.23 2.23; H10 0.38 3.46 3.09; N11 -1.44 1.73 2.08; C12 -2.87 1.42 2.33; C13 -3.23 0.99 3.76; H14 -2.68 0.07 4.02; H15 -3.02 1.75 4.52; H16 -4.30 0.76 3.78; O17 -3.25 0.28 1.53; N18 -3.63 2.56 1.85; C19 -3.97 3.71 2.70; H20 -4.32 4.49 1.97; C21 -2.78 4.36 3.42; H22 -2.35 3.71 4.19; H23 -1.98 4.60 2.69; H24 -3.11 5.29 3.90; C25 -5.18 3.49 3.62; H26 -5.55 4.47 3.97; H27 -4.93 2.89 4.51; H28 -5.99 2.99 3.08; Cu(s) -0.88 2.44 0.31; Cu(s) -4.69 0.25 0.13; Cu(s) -2.04 0.18 0.00; Cu(s) -3.49 2.61 -0.04"}, "run_times": ["a search for a fragment's poses with the learned potential PET-MAD (128 atoms): 1,602 s on 16 vCPUs (Intel Xeon).", "relaxations with a learned potential, and not DFT (128 atoms): 41 s on one shared H100.", "rev-vdW-DF2 relaxation of a slab, 5 runs (100 to 128 atoms): 52 to 905 s each on 16 vCPUs (AMD EPYC, Intel Xeon).", "rev-vdW-DF2 single point on a slab, with a search for lower electronic states, 4 runs (100 to 128 atoms): 39 to 1,193 s each on 16 vCPUs (AMD EPYC, Intel Xeon).", "r²SCAN+rVV10 single point on a slab, with a search for lower electronic states (100 atoms): 264 s on 16 vCPUs (AMD EPYC).", "optB88-vdW single point on a slab, with a search for lower electronic states (100 atoms): 194 s on 16 vCPUs (Intel Xeon).", "RPBE single point on a slab, with a search for lower electronic states (100 atoms): 118 s on 16 vCPUs (Intel Xeon).", "rev-vdW-DF2 force constants of an adsorbate by finite differences in the DFT code, 5 runs (128 atoms): 1,155 to 4,012 s each on 16 vCPUs (AMD EPYC, Intel Xeon).", "r²SCAN+rVV10 single point on a slab, with a search for lower electronic states (128 atoms): 306 s on 32 vCPUs (AMD EPYC).", "optB88-vdW single point on a slab, with a search for lower electronic states (128 atoms): 363 s on 32 vCPUs (AMD EPYC).", "RPBE single point on a slab, with a search for lower electronic states (128 atoms): 720 s on 32 vCPUs (Intel Xeon)."]}